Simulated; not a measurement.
{"formula": "CrP2O7", "space_group": "P2_1", "property": "vacancy", "of": {"defect": "Cr vacancy", "charge": 0}, "method": {"name": "r²SCAN+U (U = 1 eV on Cr) supercell, relaxed in a fixed cell", "program": "dft", "known_error": ""}, "notes": ["It is in a ferromagnetic supercell of 80 atoms that repeats every 10.0 Å.", "With a U, the energy of elemental Cr has a shift that is fitted to measured formation enthalpies.", "In the compound the chemical potential of Cr is at most its element's, and wherever it is lower, the vacancy costs less by as much.", "Only the neutral defect was calculated, though in a crystal with a gap a charged one may cost less.", "The remaining notes are on the crystal's structure and ground state.", "r²SCAN+U can choose the wrong magnetic order, or give one to a crystal that really has none."], "structure": {"cell": {"a": 4.726, "b": 7.891, "c": 6.898, "beta": 106.08}, "sites": [["Cr", "2a", 0.2224, 0, 0.229], ["P", "2a", 0.2313, 0.7371, 0.6081], ["P", "2a", 0.3862, 0.315, 0.0031], ["O", "2a", 0.0324, 0.1834, 0.3219], ["O", "2a", 0.1379, 0.8399, 0.4188], ["O", "2a", 0.1406, 0.4448, 0.9545], ["O", "2a", 0.2828, 0.1351, 0.0114], ["O", "2a", 0.4186, 0.8237, 0.1406], ["O", "2a", 0.4211, 0.8639, 0.7756], ["O", "2a", 0.4262, 0.5833, 0.5955]], "relaxed_in": "r²SCAN+U (U = 1 eV on Cr)", "starting_structure": "a calculated one from the Materials Project"}, "values": {"formation_energy_with_its_atom_put_in_its_element_eV": 11.91, "element_as": "Cr's fitted energy", "change_of_net_moment_muB": -2.0}, "ground_state": {"method": "r²SCAN+U", "program": "dft", "energy_above_hull_meV_per_atom": 24, "magnetic_order": "ferromagnetic"}, "notes_on_the_results": {"notes": ["Relaxing moves the nearest atoms: 6 O by between 0.82 Å inwards and 0.21 Å outwards. That counts only the distance from the site, and the whole move is up to 1.52 Å. The distances that shorten by 0.4 Å or more, to under 3.6 Å, are 1 O–P from 2.99 to 1.67 Å, 2 O–O from 2.67 to 1.45 Å, 2 O–P from 3.03 to 2.51 Å, 1 P–P from 4.09 to 3.10 Å, 1 O–P from 3.57 to 3.03 Å, 1 O–P from 4.12 to 3.32 Å and 6 more, which may include new bonds. One further P atom moves by 0.9 Å.", "The crystal's gap in r²SCAN+U is 0.62 eV, and the vacancy leaves 3.0 electrons in it, about 0.3 eV above the valence band.", "If Cr's charge in the crystal is +4, as was assumed, its vacancy leaves four holes. A U can hold them on single atoms, so relaxations were started with them on chosen atoms, and with none chosen. In the lowest, they go partly to 1 Cr at 4.7 Å from the empty site. The moment within that atom's sphere is 2.0 μB, against 1.8 in the crystal. Every start ended in that state. No start put a lone hole on a single anion. Other placements may be lower.", "A learned potential (PET-OMat) gave DFT its first guess. It also pushed the atoms around this vacancy to look for other minima, and the lowest that it reached in that way led DFT to a higher form. Four further starting structures for DFT had a new bond between two of the vacancy's anions, or one anion moved into the empty site. One of the second kind gave the lowest form. Also relaxed: the same site from a pushed guess, 0.60 eV higher (its largest move is O's 0.81 Å, its shortest new contact is O–O at 1.47 Å and its highest filled level lies about 0.3 eV above the valence band); the same site from a starting structure with an anion in the empty site, 0.68 eV higher (its largest move is O's 2.34 Å, its shortest new contact is O–O at 1.46 Å and its highest filled level lies about 0.5 eV above the valence band); the same site from a starting structure with bonded anions, 0.92 eV higher (its largest move is O's 0.76 Å and its highest filled level lies about 0.2 eV above the valence band); the same site from its first guess, 0.99 eV higher.", "The remaining notes are on the crystal's structure and ground state.", "In our tests on oxides of tetravalent or pentavalent Cr, so narrow a gap in r²SCAN with a U was typically a quarter of HSE06's. So it may be several times too narrow, though the only one that we could set against measurement was too wide."]}, "run_times": {"this_property": ["The learned potential PET-OMat, relaxations of a supercell with a vacancy (79 atoms, 1 defect position): 4.1 min on 16 vCPUs (AMD EPYC).", "r²SCAN+U relaxation in a fixed cell, 19 runs (12 k-points, spin-polarised): from 3.2 min (80 atoms, 8 steps) to 12 min (79 atoms, 23 steps) on 16 vCPUs (Intel Xeon), summing to 2.3 h.", "r²SCAN+U single point (20 atoms, 48 k-points, spin-polarised): 38 s on 4 vCPUs (Intel Xeon).", "r²SCAN+U single point, 2 runs (spin-polarised): 31 s (20 atoms, 160 k-points) and 3.4 min (79 atoms, 40 k-points) on 16 vCPUs (Intel Xeon).", "Together these used 39 vCPU-hours.", "Its runs, timed or not, include those on the perfect crystal, but not any shared ones behind its element's energy."]}}